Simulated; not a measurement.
{"series": "S at the O vacancy of amorphous In₂O₃ in a stack of amorphous HfO₂ on amorphous In₂O₃, by its depth at interface 1, amorphous In₂O₃ under amorphous HfO₂", "what_changes": "its depth, and with it the local bonds and strain, which differ from site to site", "about": "These values are gathered from the members' own records, and the series may have further members that aren't given here. A pair of members is compared in the methods that have both. The methods disagree on it if two put it in opposite orders, each by more than any stated margin, and it's otherwise too close to tell if one is within that margin. Signs are counted likewise. A percentage is null where the mean size is within the margin. Agreement between methods doesn't show that they're right.", "quantities": [{"quantity": "the binding energy against the free atoms or radicals, in eV, with the Fermi level at mid-gap in amorphous In₂O₃", "methods_and_checks": ["Plane-wave PAW DFT, with waves that fade out about a cutoff of 510 eV and end at 561, the one k-point (¼, ¼, ¼) and 0.01 eV of Gaussian smearing. The meta-GGA r²SCAN and the screened hybrid HSE06 each relaxed all the atoms, at a fixed lattice. The learned potential PET-MAD proposed the forms. Each defect is in its lowest held charge, and a group such as OH is whole unless a note says otherwise. A layer's band edges are calculated apart, in the same functional on a k-mesh, and lined up by the potential at its inner atoms. They are the bulk material's, and lack a thin layer's confinement, though a monolayer's are those of the lone sheet. A crystal's have r²SCAN's shift from spin–orbit coupling, which nothing else has, and a glass's lie in the tails of its bands. Against 10 measured activation energies of H₂'s reaction with dangling bonds and of the H's loss, with zero-point terms, HSE06 was 0.35 eV off on average (16% of their size). That missed our marks, but beat predicting no change between like cases. The others' mean misses were: HISS 0.36 eV (17%), r²SCAN 0.39 eV (18%). At the Si and Ge of a channel, its barriers counted from H₂ in the gas were on average 0.33 eV too low (21%), and its energies to free an H atom 0.48 eV too high (18%). Some of the measured barriers count from H₂ dissolved in the oxide, which could move that first error by 0.1 eV (6%) either way. Those are all in Si, SiGe, SiC or SiO₂, and no other material's, passivant's or step's energy was checked. r²SCAN's anharmonic X–H stretches were on average 2.6% from 12 measured ones, some of them on free surfaces. That failed our check, as it did no better between like cases than predicting no change. Against 10 measured levels of dangling bonds at Si and SiC under SiO₂, HSE06 was 0.58 eV off on average (28% of the gap). That failed our check, as it did no better between like cases than predicting no change. On Si its +1/0 levels were on average 0.31 eV too low (28%), and its 0/−1 levels 0.13 eV too high (12%). On SiC those of a C adatom over a second-layer C, which may not be the measured centre, were 2.01 eV too high (62%). Against 46 measured levels of main-group defects in bulk crystals, placed in the middle of such stacks' channels, HSE06 gave a value for 43, and was 0.13 eV off on average (7% of the gap). That missed our marks, but beat predicting no change between like cases. Against 24 measured levels of transition metals placed likewise, HSE06 was 0.18 eV off on average (13% of the gap). That passed our check. Against 9 measured levels in insulators, which are less surely assigned, HSE06 gave a value for 7, and was 0.54 eV off on average (8% of the insulator's calculated gap), mostly too low. That missed our marks, but beat predicting no change between like cases. Against 36 measured valence offsets at insulators, HSE06 was 0.73 eV off on average (36% of their size), mostly too low. That missed our marks, but beat predicting no change between like cases. HSE06's isotropic hyperfine couplings were a median of 22% from 9 measured ones. That missed our marks, but beat predicting no change between like cases."], "members": [{"member": "at a depth of 0.6 Å (O237, which was bonded to two In and one Hf)", "note": "At mid-gap HSE06 has the charge +2 when bare, and +6 with the passivant. In HSE06's charge +6 the passivant has left the vacancy's neighbours, and bonds only to O107, O173 and O191. The vacancy has itself moved or spread, so that charge's energies and levels include a rearrangement, which the bare defect's may lack. In HSE06's charge +4 the passivant has left the vacancy's neighbours, and bonds only to O191 and O173. That charge's energies and levels are those of the open vacancy with the passivant beside it. With the passivant: In HSE06 these atoms have left their sites in the clean stack, by up to 3.6 Å: in charge +6, O107; in charge +3 and +2, S251 and O107; in charge +1, S251. The energies and levels of such a charge include that rearrangement. With the passivant: In charge +6 the atoms ended in different forms in HSE06 and r²SCAN, so part of their difference is one of structure. "}, {"member": "at a depth of 1.3 Å (O91, which was bonded to three In and one Hf)", "note": "At mid-gap HSE06 has the charge +2 when bare, and +6 with the passivant. In HSE06's charge +6, +5 and +4 the passivated vacancy has moved or spread, by the test that the bare one has. Such a charge's energies and levels include that rearrangement. Bare: In r²SCAN charge +2 lies 0.89 eV lower, by its relaxation alone, once the defect has moved to a site nearby, which isn't counted here. With the passivant: In HSE06 these atoms have left their sites in the clean stack, by up to 2.8 Å: in charge +6, S251, O57, O97, O102 and O112; in charge +5 and +4, S251, In18, In44, O57, O97 and O112; in charge +3, In1. The energies and levels of such a charge include that rearrangement. With the passivant: In charge +5 the atoms ended in different forms in HSE06 and r²SCAN, so part of their difference is one of structure. With the passivant: In HSE06's charge +6, +5 and +4 the stack has rebonded well beyond the defect, and an atom over 5 Å away has moved by over 1 Å. Its energy and levels include that rearrangement. With the passivant: In HSE06 the far atoms' potential fits the model of charge +6 and +5 poorly, so its correction is less sure.", "HSE06": 5.25, "HISS": 5.71, "r²SCAN": 3.63}, {"member": "at a depth of 2.4 Å (O130, which was bonded to four In)", "note": "At mid-gap HSE06 has the charge +2 when bare, and +6 with the passivant. In HSE06's charge +5 the passivant has left the vacancy's neighbours, and bonds only to O112 and O87. That charge's energies and levels are those of the open vacancy with the passivant beside it. With the passivant: In r²SCAN charge +6 lies 2.74 eV lower, by its relaxation alone, once the defect has moved to a site nearby, which isn't counted here. With the passivant: In HSE06 these atoms have left their sites in the clean stack, by up to 2.7 Å: in charge +6 and +5, In29 and In44; in charge +4 and +3, S251, In29 and In44; in charge +2, S251, In44 and O112; in charge +1 and 0, S251 and O220. The energies and levels of such a charge include that rearrangement. With the passivant: In charge +6 the atoms ended in different forms in HSE06 and r²SCAN, so part of their difference is one of structure. With the passivant: In HSE06's charge +6, +5, +4 and +2 the stack has rebonded well beyond the defect, and an atom over 5 Å away has moved by over 1 Å. Its energy and levels include that rearrangement. "}, {"member": "at a depth of 6.5 Å (O86, which was bonded to four In)", "note": "At mid-gap HSE06 has the charge +2 when bare, and +6 with the passivant. In HSE06's charge +6 the passivant has left the vacancy's neighbours, and bonds only to O69, O85 and O66. The vacancy has itself moved or spread, so that charge's energies and levels include a rearrangement, which the bare defect's may lack. With the passivant: In HSE06 these atoms have left their sites in the clean stack, by up to 2.3 Å: in charge +6, O66; in charge +3, S251. The energies and levels of such a charge include that rearrangement. With the passivant: In HSE06's charge +6 the stack has rebonded well beyond the defect, and an atom over 5 Å away has moved by over 1 Å. Its energy and levels include that rearrangement. "}]}, {"quantity": "the energy that passivation takes up, in eV, with atoms exchanged with their elements and the Fermi level at mid-gap in amorphous In₂O₃", "methods_and_checks": ["Plane-wave PAW DFT, with waves that fade out about a cutoff of 510 eV and end at 561, the one k-point (¼, ¼, ¼) and 0.01 eV of Gaussian smearing. The meta-GGA r²SCAN and the screened hybrid HSE06 each relaxed all the atoms, at a fixed lattice. The learned potential PET-MAD proposed the forms. Each defect is in its lowest held charge, and a group such as OH is whole unless a note says otherwise. A layer's band edges are calculated apart, in the same functional on a k-mesh, and lined up by the potential at its inner atoms. They are the bulk material's, and lack a thin layer's confinement, though a monolayer's are those of the lone sheet. A crystal's have r²SCAN's shift from spin–orbit coupling, which nothing else has, and a glass's lie in the tails of its bands. Against 10 measured activation energies of H₂'s reaction with dangling bonds and of the H's loss, with zero-point terms, HSE06 was 0.35 eV off on average (16% of their size). That missed our marks, but beat predicting no change between like cases. The others' mean misses were: HISS 0.36 eV (17%), r²SCAN 0.39 eV (18%). At the Si and Ge of a channel, its barriers counted from H₂ in the gas were on average 0.33 eV too low (21%), and its energies to free an H atom 0.48 eV too high (18%). Some of the measured barriers count from H₂ dissolved in the oxide, which could move that first error by 0.1 eV (6%) either way. Those are all in Si, SiGe, SiC or SiO₂, and no other material's, passivant's or step's energy was checked. r²SCAN's anharmonic X–H stretches were on average 2.6% from 12 measured ones, some of them on free surfaces. That failed our check, as it did no better between like cases than predicting no change. Against 10 measured levels of dangling bonds at Si and SiC under SiO₂, HSE06 was 0.58 eV off on average (28% of the gap). That failed our check, as it did no better between like cases than predicting no change. On Si its +1/0 levels were on average 0.31 eV too low (28%), and its 0/−1 levels 0.13 eV too high (12%). On SiC those of a C adatom over a second-layer C, which may not be the measured centre, were 2.01 eV too high (62%). Against 46 measured levels of main-group defects in bulk crystals, placed in the middle of such stacks' channels, HSE06 gave a value for 43, and was 0.13 eV off on average (7% of the gap). That missed our marks, but beat predicting no change between like cases. Against 24 measured levels of transition metals placed likewise, HSE06 was 0.18 eV off on average (13% of the gap). That passed our check. Against 9 measured levels in insulators, which are less surely assigned, HSE06 gave a value for 7, and was 0.54 eV off on average (8% of the insulator's calculated gap), mostly too low. That missed our marks, but beat predicting no change between like cases. Against 36 measured valence offsets at insulators, HSE06 was 0.73 eV off on average (36% of their size), mostly too low. That missed our marks, but beat predicting no change between like cases. HSE06's isotropic hyperfine couplings were a median of 22% from 9 measured ones. That missed our marks, but beat predicting no change between like cases."], "members": [{"member": "at a depth of 0.6 Å (O237, which was bonded to two In and one Hf)", "note": "At mid-gap HSE06 has the charge +2 when bare, and +6 with the passivant. In HSE06's charge +6 the passivant has left the vacancy's neighbours, and bonds only to O107, O173 and O191. The vacancy has itself moved or spread, so that charge's energies and levels include a rearrangement, which the bare defect's may lack. In HSE06's charge +4 the passivant has left the vacancy's neighbours, and bonds only to O191 and O173. That charge's energies and levels are those of the open vacancy with the passivant beside it. With the passivant: In HSE06 these atoms have left their sites in the clean stack, by up to 3.6 Å: in charge +6, O107; in charge +3 and +2, S251 and O107; in charge +1, S251. The energies and levels of such a charge include that rearrangement. With the passivant: In charge +6 the atoms ended in different forms in HSE06 and r²SCAN, so part of their difference is one of structure. "}, {"member": "at a depth of 1.3 Å (O91, which was bonded to three In and one Hf)", "note": "At mid-gap HSE06 has the charge +2 when bare, and +6 with the passivant. In HSE06's charge +6, +5 and +4 the passivated vacancy has moved or spread, by the test that the bare one has. Such a charge's energies and levels include that rearrangement. Bare: In r²SCAN charge +2 lies 0.89 eV lower, by its relaxation alone, once the defect has moved to a site nearby, which isn't counted here. With the passivant: In HSE06 these atoms have left their sites in the clean stack, by up to 2.8 Å: in charge +6, S251, O57, O97, O102 and O112; in charge +5 and +4, S251, In18, In44, O57, O97 and O112; in charge +3, In1. The energies and levels of such a charge include that rearrangement. With the passivant: In charge +5 the atoms ended in different forms in HSE06 and r²SCAN, so part of their difference is one of structure. With the passivant: In HSE06's charge +6, +5 and +4 the stack has rebonded well beyond the defect, and an atom over 5 Å away has moved by over 1 Å. Its energy and levels include that rearrangement. With the passivant: In HSE06 the far atoms' potential fits the model of charge +6 and +5 poorly, so its correction is less sure.", "HSE06": -2.41, "HISS": -3.02, "r²SCAN": -0.68}, {"member": "at a depth of 2.4 Å (O130, which was bonded to four In)", "note": "At mid-gap HSE06 has the charge +2 when bare, and +6 with the passivant. In HSE06's charge +5 the passivant has left the vacancy's neighbours, and bonds only to O112 and O87. That charge's energies and levels are those of the open vacancy with the passivant beside it. With the passivant: In r²SCAN charge +6 lies 2.74 eV lower, by its relaxation alone, once the defect has moved to a site nearby, which isn't counted here. With the passivant: In HSE06 these atoms have left their sites in the clean stack, by up to 2.7 Å: in charge +6 and +5, In29 and In44; in charge +4 and +3, S251, In29 and In44; in charge +2, S251, In44 and O112; in charge +1 and 0, S251 and O220. The energies and levels of such a charge include that rearrangement. With the passivant: In charge +6 the atoms ended in different forms in HSE06 and r²SCAN, so part of their difference is one of structure. With the passivant: In HSE06's charge +6, +5, +4 and +2 the stack has rebonded well beyond the defect, and an atom over 5 Å away has moved by over 1 Å. Its energy and levels include that rearrangement. "}, {"member": "at a depth of 6.5 Å (O86, which was bonded to four In)", "note": "At mid-gap HSE06 has the charge +2 when bare, and +6 with the passivant. In HSE06's charge +6 the passivant has left the vacancy's neighbours, and bonds only to O69, O85 and O66. The vacancy has itself moved or spread, so that charge's energies and levels include a rearrangement, which the bare defect's may lack. With the passivant: In HSE06 these atoms have left their sites in the clean stack, by up to 2.3 Å: in charge +6, O66; in charge +3, S251. The energies and levels of such a charge include that rearrangement. With the passivant: In HSE06's charge +6 the stack has rebonded well beyond the defect, and an atom over 5 Å away has moved by over 1 Å. Its energy and levels include that rearrangement. "}]}, {"quantity": "the level +6/+4 with the passivant, in eV over the valence edge of amorphous In₂O₃", "methods_and_checks": ["Plane-wave PAW DFT, with waves that fade out about a cutoff of 510 eV and end at 561, the one k-point (¼, ¼, ¼) and 0.01 eV of Gaussian smearing. The meta-GGA r²SCAN and the screened hybrid HSE06 each relaxed all the atoms, at a fixed lattice. The learned potential PET-MAD proposed the forms. Each defect is in its lowest held charge, and a group such as OH is whole unless a note says otherwise. A layer's band edges are calculated apart, in the same functional on a k-mesh, and lined up by the potential at its inner atoms. They are the bulk material's, and lack a thin layer's confinement, though a monolayer's are those of the lone sheet. A crystal's have r²SCAN's shift from spin–orbit coupling, which nothing else has, and a glass's lie in the tails of its bands. Against 10 measured activation energies of H₂'s reaction with dangling bonds and of the H's loss, with zero-point terms, HSE06 was 0.35 eV off on average (16% of their size). That missed our marks, but beat predicting no change between like cases. The others' mean misses were: HISS 0.36 eV (17%), r²SCAN 0.39 eV (18%). At the Si and Ge of a channel, its barriers counted from H₂ in the gas were on average 0.33 eV too low (21%), and its energies to free an H atom 0.48 eV too high (18%). Some of the measured barriers count from H₂ dissolved in the oxide, which could move that first error by 0.1 eV (6%) either way. Those are all in Si, SiGe, SiC or SiO₂, and no other material's, passivant's or step's energy was checked. r²SCAN's anharmonic X–H stretches were on average 2.6% from 12 measured ones, some of them on free surfaces. That failed our check, as it did no better between like cases than predicting no change. Against 10 measured levels of dangling bonds at Si and SiC under SiO₂, HSE06 was 0.58 eV off on average (28% of the gap). That failed our check, as it did no better between like cases than predicting no change. On Si its +1/0 levels were on average 0.31 eV too low (28%), and its 0/−1 levels 0.13 eV too high (12%). On SiC those of a C adatom over a second-layer C, which may not be the measured centre, were 2.01 eV too high (62%). Against 46 measured levels of main-group defects in bulk crystals, placed in the middle of such stacks' channels, HSE06 gave a value for 43, and was 0.13 eV off on average (7% of the gap). That missed our marks, but beat predicting no change between like cases. Against 24 measured levels of transition metals placed likewise, HSE06 was 0.18 eV off on average (13% of the gap). That passed our check. Against 9 measured levels in insulators, which are less surely assigned, HSE06 gave a value for 7, and was 0.54 eV off on average (8% of the insulator's calculated gap), mostly too low. That missed our marks, but beat predicting no change between like cases. Against 36 measured valence offsets at insulators, HSE06 was 0.73 eV off on average (36% of their size), mostly too low. That missed our marks, but beat predicting no change between like cases. HSE06's isotropic hyperfine couplings were a median of 22% from 9 measured ones. That missed our marks, but beat predicting no change between like cases."], "members": [{"member": "at a depth of 0.6 Å (O237, which was bonded to two In and one Hf)", "note": "In HSE06 these two charges are never the lowest together. In HSE06's charge +6 the passivant has left the vacancy's neighbours, and bonds only to O107, O173 and O191. The vacancy has itself moved or spread, so that charge's energies and levels include a rearrangement, which the bare defect's may lack. In HSE06's charge +4 the passivant has left the vacancy's neighbours, and bonds only to O191 and O173. That charge's energies and levels are those of the open vacancy with the passivant beside it. With the passivant: In HSE06 these atoms have left their sites in the clean stack, by up to 3.6 Å: in charge +6, O107; in charge +3 and +2, S251 and O107; in charge +1, S251. The energies and levels of such a charge include that rearrangement. With the passivant: In charge +6 the atoms ended in different forms in HSE06 and r²SCAN, so part of their difference is one of structure. "}, {"member": "at a depth of 1.3 Å (O91, which was bonded to three In and one Hf)", "note": "In HSE06's charge +6, +5 and +4 the passivated vacancy has moved or spread, by the test that the bare one has. Such a charge's energies and levels include that rearrangement. Bare: In r²SCAN charge +2 lies 0.89 eV lower, by its relaxation alone, once the defect has moved to a site nearby, which isn't counted here. With the passivant: In HSE06 these atoms have left their sites in the clean stack, by up to 2.8 Å: in charge +6, S251, O57, O97, O102 and O112; in charge +5 and +4, S251, In18, In44, O57, O97 and O112; in charge +3, In1. The energies and levels of such a charge include that rearrangement. With the passivant: In charge +5 the atoms ended in different forms in HSE06 and r²SCAN, so part of their difference is one of structure. With the passivant: In HSE06's charge +6, +5 and +4 the stack has rebonded well beyond the defect, and an atom over 5 Å away has moved by over 1 Å. Its energy and levels include that rearrangement. With the passivant: In HSE06 the far atoms' potential fits the model of charge +6 and +5 poorly, so its correction is less sure.", "HSE06": 1.86, "HISS": 2.51, "r²SCAN": 0.83}, {"member": "at a depth of 2.4 Å (O130, which was bonded to four In)", "note": "In HSE06's charge +5 the passivant has left the vacancy's neighbours, and bonds only to O112 and O87. That charge's energies and levels are those of the open vacancy with the passivant beside it. With the passivant: In r²SCAN charge +6 lies 2.74 eV lower, by its relaxation alone, once the defect has moved to a site nearby, which isn't counted here. With the passivant: In HSE06 these atoms have left their sites in the clean stack, by up to 2.7 Å: in charge +6 and +5, In29 and In44; in charge +4 and +3, S251, In29 and In44; in charge +2, S251, In44 and O112; in charge +1 and 0, S251 and O220. The energies and levels of such a charge include that rearrangement. With the passivant: In charge +6 the atoms ended in different forms in HSE06 and r²SCAN, so part of their difference is one of structure. With the passivant: In HSE06's charge +6, +5, +4 and +2 the stack has rebonded well beyond the defect, and an atom over 5 Å away has moved by over 1 Å. Its energy and levels include that rearrangement. "}]}, {"quantity": "the level +4/+3 with the passivant, in eV over the valence edge of amorphous In₂O₃", "methods_and_checks": ["Plane-wave PAW DFT, with waves that fade out about a cutoff of 510 eV and end at 561, the one k-point (¼, ¼, ¼) and 0.01 eV of Gaussian smearing. The meta-GGA r²SCAN and the screened hybrid HSE06 each relaxed all the atoms, at a fixed lattice. The learned potential PET-MAD proposed the forms. Each defect is in its lowest held charge, and a group such as OH is whole unless a note says otherwise. A layer's band edges are calculated apart, in the same functional on a k-mesh, and lined up by the potential at its inner atoms. They are the bulk material's, and lack a thin layer's confinement, though a monolayer's are those of the lone sheet. A crystal's have r²SCAN's shift from spin–orbit coupling, which nothing else has, and a glass's lie in the tails of its bands. Against 10 measured activation energies of H₂'s reaction with dangling bonds and of the H's loss, with zero-point terms, HSE06 was 0.35 eV off on average (16% of their size). That missed our marks, but beat predicting no change between like cases. The others' mean misses were: HISS 0.36 eV (17%), r²SCAN 0.39 eV (18%). At the Si and Ge of a channel, its barriers counted from H₂ in the gas were on average 0.33 eV too low (21%), and its energies to free an H atom 0.48 eV too high (18%). Some of the measured barriers count from H₂ dissolved in the oxide, which could move that first error by 0.1 eV (6%) either way. Those are all in Si, SiGe, SiC or SiO₂, and no other material's, passivant's or step's energy was checked. r²SCAN's anharmonic X–H stretches were on average 2.6% from 12 measured ones, some of them on free surfaces. That failed our check, as it did no better between like cases than predicting no change. Against 10 measured levels of dangling bonds at Si and SiC under SiO₂, HSE06 was 0.58 eV off on average (28% of the gap). That failed our check, as it did no better between like cases than predicting no change. On Si its +1/0 levels were on average 0.31 eV too low (28%), and its 0/−1 levels 0.13 eV too high (12%). On SiC those of a C adatom over a second-layer C, which may not be the measured centre, were 2.01 eV too high (62%). Against 46 measured levels of main-group defects in bulk crystals, placed in the middle of such stacks' channels, HSE06 gave a value for 43, and was 0.13 eV off on average (7% of the gap). That missed our marks, but beat predicting no change between like cases. Against 24 measured levels of transition metals placed likewise, HSE06 was 0.18 eV off on average (13% of the gap). That passed our check. Against 9 measured levels in insulators, which are less surely assigned, HSE06 gave a value for 7, and was 0.54 eV off on average (8% of the insulator's calculated gap), mostly too low. That missed our marks, but beat predicting no change between like cases. Against 36 measured valence offsets at insulators, HSE06 was 0.73 eV off on average (36% of their size), mostly too low. That missed our marks, but beat predicting no change between like cases. HSE06's isotropic hyperfine couplings were a median of 22% from 9 measured ones. That missed our marks, but beat predicting no change between like cases."], "members": [{"member": "at a depth of 0.6 Å (O237, which was bonded to two In and one Hf)", "note": "In HSE06 these two charges are never the lowest together. In HSE06's charge +6 the passivant has left the vacancy's neighbours, and bonds only to O107, O173 and O191. The vacancy has itself moved or spread, so that charge's energies and levels include a rearrangement, which the bare defect's may lack. In HSE06's charge +4 the passivant has left the vacancy's neighbours, and bonds only to O191 and O173. That charge's energies and levels are those of the open vacancy with the passivant beside it. With the passivant: In HSE06 these atoms have left their sites in the clean stack, by up to 3.6 Å: in charge +6, O107; in charge +3 and +2, S251 and O107; in charge +1, S251. The energies and levels of such a charge include that rearrangement. With the passivant: In charge +6 the atoms ended in different forms in HSE06 and r²SCAN, so part of their difference is one of structure. ", "HSE06": 2.64, "HISS": 3.29, "r²SCAN": 1.54}, {"member": "at a depth of 1.3 Å (O91, which was bonded to three In and one Hf)", "note": "In HSE06 these two charges are never the lowest together. In HSE06's charge +6, +5 and +4 the passivated vacancy has moved or spread, by the test that the bare one has. Such a charge's energies and levels include that rearrangement. Bare: In r²SCAN charge +2 lies 0.89 eV lower, by its relaxation alone, once the defect has moved to a site nearby, which isn't counted here. With the passivant: In HSE06 these atoms have left their sites in the clean stack, by up to 2.8 Å: in charge +6, S251, O57, O97, O102 and O112; in charge +5 and +4, S251, In18, In44, O57, O97 and O112; in charge +3, In1. The energies and levels of such a charge include that rearrangement. With the passivant: In charge +5 the atoms ended in different forms in HSE06 and r²SCAN, so part of their difference is one of structure. With the passivant: In HSE06's charge +6, +5 and +4 the stack has rebonded well beyond the defect, and an atom over 5 Å away has moved by over 1 Å. Its energy and levels include that rearrangement. With the passivant: In HSE06 the far atoms' potential fits the model of charge +6 and +5 poorly, so its correction is less sure.", "HSE06": 3.4, "HISS": 4.02, "TASK": 2.47, "r²SCAN": 2.47}, {"member": "at a depth of 2.4 Å (O130, which was bonded to four In)", "note": "In HSE06 these two charges are never the lowest together. In HSE06's charge +5 the passivant has left the vacancy's neighbours, and bonds only to O112 and O87. That charge's energies and levels are those of the open vacancy with the passivant beside it. With the passivant: In r²SCAN charge +6 lies 2.74 eV lower, by its relaxation alone, once the defect has moved to a site nearby, which isn't counted here. With the passivant: In HSE06 these atoms have left their sites in the clean stack, by up to 2.7 Å: in charge +6 and +5, In29 and In44; in charge +4 and +3, S251, In29 and In44; in charge +2, S251, In44 and O112; in charge +1 and 0, S251 and O220. The energies and levels of such a charge include that rearrangement. With the passivant: In charge +6 the atoms ended in different forms in HSE06 and r²SCAN, so part of their difference is one of structure. With the passivant: In HSE06's charge +6, +5, +4 and +2 the stack has rebonded well beyond the defect, and an atom over 5 Å away has moved by over 1 Å. Its energy and levels include that rearrangement. "}]}, {"quantity": "the level +3/+2 with the passivant, in eV over the valence edge of amorphous In₂O₃", "methods_and_checks": ["Plane-wave PAW DFT, with waves that fade out about a cutoff of 510 eV and end at 561, the one k-point (¼, ¼, ¼) and 0.01 eV of Gaussian smearing. The meta-GGA r²SCAN and the screened hybrid HSE06 each relaxed all the atoms, at a fixed lattice. The learned potential PET-MAD proposed the forms. Each defect is in its lowest held charge, and a group such as OH is whole unless a note says otherwise. A layer's band edges are calculated apart, in the same functional on a k-mesh, and lined up by the potential at its inner atoms. They are the bulk material's, and lack a thin layer's confinement, though a monolayer's are those of the lone sheet. A crystal's have r²SCAN's shift from spin–orbit coupling, which nothing else has, and a glass's lie in the tails of its bands. Against 10 measured activation energies of H₂'s reaction with dangling bonds and of the H's loss, with zero-point terms, HSE06 was 0.35 eV off on average (16% of their size). That missed our marks, but beat predicting no change between like cases. The others' mean misses were: HISS 0.36 eV (17%), r²SCAN 0.39 eV (18%). At the Si and Ge of a channel, its barriers counted from H₂ in the gas were on average 0.33 eV too low (21%), and its energies to free an H atom 0.48 eV too high (18%). Some of the measured barriers count from H₂ dissolved in the oxide, which could move that first error by 0.1 eV (6%) either way. Those are all in Si, SiGe, SiC or SiO₂, and no other material's, passivant's or step's energy was checked. r²SCAN's anharmonic X–H stretches were on average 2.6% from 12 measured ones, some of them on free surfaces. That failed our check, as it did no better between like cases than predicting no change. Against 10 measured levels of dangling bonds at Si and SiC under SiO₂, HSE06 was 0.58 eV off on average (28% of the gap). That failed our check, as it did no better between like cases than predicting no change. On Si its +1/0 levels were on average 0.31 eV too low (28%), and its 0/−1 levels 0.13 eV too high (12%). On SiC those of a C adatom over a second-layer C, which may not be the measured centre, were 2.01 eV too high (62%). Against 46 measured levels of main-group defects in bulk crystals, placed in the middle of such stacks' channels, HSE06 gave a value for 43, and was 0.13 eV off on average (7% of the gap). That missed our marks, but beat predicting no change between like cases. Against 24 measured levels of transition metals placed likewise, HSE06 was 0.18 eV off on average (13% of the gap). That passed our check. Against 9 measured levels in insulators, which are less surely assigned, HSE06 gave a value for 7, and was 0.54 eV off on average (8% of the insulator's calculated gap), mostly too low. That missed our marks, but beat predicting no change between like cases. Against 36 measured valence offsets at insulators, HSE06 was 0.73 eV off on average (36% of their size), mostly too low. That missed our marks, but beat predicting no change between like cases. HSE06's isotropic hyperfine couplings were a median of 22% from 9 measured ones. That missed our marks, but beat predicting no change between like cases."], "members": [{"member": "at a depth of 0.6 Å (O237, which was bonded to two In and one Hf)", "note": "In HSE06 these two charges are never the lowest together. In HSE06's charge +6 the passivant has left the vacancy's neighbours, and bonds only to O107, O173 and O191. The vacancy has itself moved or spread, so that charge's energies and levels include a rearrangement, which the bare defect's may lack. In HSE06's charge +4 the passivant has left the vacancy's neighbours, and bonds only to O191 and O173. That charge's energies and levels are those of the open vacancy with the passivant beside it. With the passivant: In HSE06 these atoms have left their sites in the clean stack, by up to 3.6 Å: in charge +6, O107; in charge +3 and +2, S251 and O107; in charge +1, S251. The energies and levels of such a charge include that rearrangement. With the passivant: In charge +6 the atoms ended in different forms in HSE06 and r²SCAN, so part of their difference is one of structure. ", "HSE06": 0.63, "HISS": 1.03, "TASK": -0.01, "r²SCAN": -0.01}, {"member": "at a depth of 1.3 Å (O91, which was bonded to three In and one Hf)", "note": "In HSE06 these two charges are never the lowest together. In HSE06's charge +6, +5 and +4 the passivated vacancy has moved or spread, by the test that the bare one has. Such a charge's energies and levels include that rearrangement. Bare: In r²SCAN charge +2 lies 0.89 eV lower, by its relaxation alone, once the defect has moved to a site nearby, which isn't counted here. With the passivant: In HSE06 these atoms have left their sites in the clean stack, by up to 2.8 Å: in charge +6, S251, O57, O97, O102 and O112; in charge +5 and +4, S251, In18, In44, O57, O97 and O112; in charge +3, In1. The energies and levels of such a charge include that rearrangement. With the passivant: In charge +5 the atoms ended in different forms in HSE06 and r²SCAN, so part of their difference is one of structure. With the passivant: In HSE06's charge +6, +5 and +4 the stack has rebonded well beyond the defect, and an atom over 5 Å away has moved by over 1 Å. Its energy and levels include that rearrangement. With the passivant: In HSE06 the far atoms' potential fits the model of charge +6 and +5 poorly, so its correction is less sure.", "HSE06": 0.82, "HISS": 1.19, "TASK": 0.07, "r²SCAN": 0.21}, {"member": "at a depth of 2.4 Å (O130, which was bonded to four In)", "note": "In HSE06 these two charges are never the lowest together. In HSE06's charge +5 the passivant has left the vacancy's neighbours, and bonds only to O112 and O87. That charge's energies and levels are those of the open vacancy with the passivant beside it. With the passivant: In r²SCAN charge +6 lies 2.74 eV lower, by its relaxation alone, once the defect has moved to a site nearby, which isn't counted here. With the passivant: In HSE06 these atoms have left their sites in the clean stack, by up to 2.7 Å: in charge +6 and +5, In29 and In44; in charge +4 and +3, S251, In29 and In44; in charge +2, S251, In44 and O112; in charge +1 and 0, S251 and O220. The energies and levels of such a charge include that rearrangement. With the passivant: In charge +6 the atoms ended in different forms in HSE06 and r²SCAN, so part of their difference is one of structure. With the passivant: In HSE06's charge +6, +5, +4 and +2 the stack has rebonded well beyond the defect, and an atom over 5 Å away has moved by over 1 Å. Its energy and levels include that rearrangement. ", "TASK": 0.6}, {"member": "at a depth of 6.5 Å (O86, which was bonded to four In)", "note": "In HSE06 these two charges are never the lowest together. In HSE06's charge +6 the passivant has left the vacancy's neighbours, and bonds only to O69, O85 and O66. The vacancy has itself moved or spread, so that charge's energies and levels include a rearrangement, which the bare defect's may lack. With the passivant: In HSE06 these atoms have left their sites in the clean stack, by up to 2.3 Å: in charge +6, O66; in charge +3, S251. The energies and levels of such a charge include that rearrangement. With the passivant: In HSE06's charge +6 the stack has rebonded well beyond the defect, and an atom over 5 Å away has moved by over 1 Å. Its energy and levels include that rearrangement. ", "HSE06": 0.72, "HISS": 1.13, "TASK": -0.03}]}, {"quantity": "the level +2/+1 with the passivant, in eV over the valence edge of amorphous In₂O₃", "methods_and_checks": ["Plane-wave PAW DFT, with waves that fade out about a cutoff of 510 eV and end at 561, the one k-point (¼, ¼, ¼) and 0.01 eV of Gaussian smearing. The meta-GGA r²SCAN and the screened hybrid HSE06 each relaxed all the atoms, at a fixed lattice. The learned potential PET-MAD proposed the forms. Each defect is in its lowest held charge, and a group such as OH is whole unless a note says otherwise. A layer's band edges are calculated apart, in the same functional on a k-mesh, and lined up by the potential at its inner atoms. They are the bulk material's, and lack a thin layer's confinement, though a monolayer's are those of the lone sheet. A crystal's have r²SCAN's shift from spin–orbit coupling, which nothing else has, and a glass's lie in the tails of its bands. Against 10 measured activation energies of H₂'s reaction with dangling bonds and of the H's loss, with zero-point terms, HSE06 was 0.35 eV off on average (16% of their size). That missed our marks, but beat predicting no change between like cases. The others' mean misses were: HISS 0.36 eV (17%), r²SCAN 0.39 eV (18%). At the Si and Ge of a channel, its barriers counted from H₂ in the gas were on average 0.33 eV too low (21%), and its energies to free an H atom 0.48 eV too high (18%). Some of the measured barriers count from H₂ dissolved in the oxide, which could move that first error by 0.1 eV (6%) either way. Those are all in Si, SiGe, SiC or SiO₂, and no other material's, passivant's or step's energy was checked. r²SCAN's anharmonic X–H stretches were on average 2.6% from 12 measured ones, some of them on free surfaces. That failed our check, as it did no better between like cases than predicting no change. Against 10 measured levels of dangling bonds at Si and SiC under SiO₂, HSE06 was 0.58 eV off on average (28% of the gap). That failed our check, as it did no better between like cases than predicting no change. On Si its +1/0 levels were on average 0.31 eV too low (28%), and its 0/−1 levels 0.13 eV too high (12%). On SiC those of a C adatom over a second-layer C, which may not be the measured centre, were 2.01 eV too high (62%). Against 46 measured levels of main-group defects in bulk crystals, placed in the middle of such stacks' channels, HSE06 gave a value for 43, and was 0.13 eV off on average (7% of the gap). That missed our marks, but beat predicting no change between like cases. Against 24 measured levels of transition metals placed likewise, HSE06 was 0.18 eV off on average (13% of the gap). That passed our check. Against 9 measured levels in insulators, which are less surely assigned, HSE06 gave a value for 7, and was 0.54 eV off on average (8% of the insulator's calculated gap), mostly too low. That missed our marks, but beat predicting no change between like cases. Against 36 measured valence offsets at insulators, HSE06 was 0.73 eV off on average (36% of their size), mostly too low. That missed our marks, but beat predicting no change between like cases. HSE06's isotropic hyperfine couplings were a median of 22% from 9 measured ones. That missed our marks, but beat predicting no change between like cases."], "members": [{"member": "at a depth of 0.6 Å (O237, which was bonded to two In and one Hf)", "note": "In HSE06 these two charges are never the lowest together. In HSE06's charge +6 the passivant has left the vacancy's neighbours, and bonds only to O107, O173 and O191. The vacancy has itself moved or spread, so that charge's energies and levels include a rearrangement, which the bare defect's may lack. In HSE06's charge +4 the passivant has left the vacancy's neighbours, and bonds only to O191 and O173. That charge's energies and levels are those of the open vacancy with the passivant beside it. With the passivant: In HSE06 these atoms have left their sites in the clean stack, by up to 3.6 Å: in charge +6, O107; in charge +3 and +2, S251 and O107; in charge +1, S251. The energies and levels of such a charge include that rearrangement. With the passivant: In charge +6 the atoms ended in different forms in HSE06 and r²SCAN, so part of their difference is one of structure. ", "HSE06": 2.58, "TASK": 1.26, "r²SCAN": 1.49}, {"member": "at a depth of 1.3 Å (O91, which was bonded to three In and one Hf)", "note": "In HSE06 these two charges are never the lowest together. In HSE06's charge +6, +5 and +4 the passivated vacancy has moved or spread, by the test that the bare one has. Such a charge's energies and levels include that rearrangement. Bare: In r²SCAN charge +2 lies 0.89 eV lower, by its relaxation alone, once the defect has moved to a site nearby, which isn't counted here. With the passivant: In HSE06 these atoms have left their sites in the clean stack, by up to 2.8 Å: in charge +6, S251, O57, O97, O102 and O112; in charge +5 and +4, S251, In18, In44, O57, O97 and O112; in charge +3, In1. The energies and levels of such a charge include that rearrangement. With the passivant: In charge +5 the atoms ended in different forms in HSE06 and r²SCAN, so part of their difference is one of structure. With the passivant: In HSE06's charge +6, +5 and +4 the stack has rebonded well beyond the defect, and an atom over 5 Å away has moved by over 1 Å. Its energy and levels include that rearrangement. With the passivant: In HSE06 the far atoms' potential fits the model of charge +6 and +5 poorly, so its correction is less sure.", "HSE06": 2.68, "HISS": 3.32, "r²SCAN": 1.68}, {"member": "at a depth of 2.4 Å (O130, which was bonded to four In)", "note": "In HSE06 these two charges are never the lowest together. In HSE06's charge +5 the passivant has left the vacancy's neighbours, and bonds only to O112 and O87. That charge's energies and levels are those of the open vacancy with the passivant beside it. With the passivant: In r²SCAN charge +6 lies 2.74 eV lower, by its relaxation alone, once the defect has moved to a site nearby, which isn't counted here. With the passivant: In HSE06 these atoms have left their sites in the clean stack, by up to 2.7 Å: in charge +6 and +5, In29 and In44; in charge +4 and +3, S251, In29 and In44; in charge +2, S251, In44 and O112; in charge +1 and 0, S251 and O220. The energies and levels of such a charge include that rearrangement. With the passivant: In charge +6 the atoms ended in different forms in HSE06 and r²SCAN, so part of their difference is one of structure. With the passivant: In HSE06's charge +6, +5, +4 and +2 the stack has rebonded well beyond the defect, and an atom over 5 Å away has moved by over 1 Å. Its energy and levels include that rearrangement. "}, {"member": "at a depth of 6.5 Å (O86, which was bonded to four In)", "note": "In HSE06 these two charges are never the lowest together. In HSE06's charge +6 the passivant has left the vacancy's neighbours, and bonds only to O69, O85 and O66. The vacancy has itself moved or spread, so that charge's energies and levels include a rearrangement, which the bare defect's may lack. With the passivant: In HSE06 these atoms have left their sites in the clean stack, by up to 2.3 Å: in charge +6, O66; in charge +3, S251. The energies and levels of such a charge include that rearrangement. With the passivant: In HSE06's charge +6 the stack has rebonded well beyond the defect, and an atom over 5 Å away has moved by over 1 Å. Its energy and levels include that rearrangement. ", "HSE06": 2.1, "HISS": 2.65, "TASK": 1.18}]}, {"quantity": "the level +1/0 with the passivant, in eV over the valence edge of amorphous In₂O₃", "methods_and_checks": ["Plane-wave PAW DFT, with waves that fade out about a cutoff of 510 eV and end at 561, the one k-point (¼, ¼, ¼) and 0.01 eV of Gaussian smearing. The meta-GGA r²SCAN and the screened hybrid HSE06 each relaxed all the atoms, at a fixed lattice. The learned potential PET-MAD proposed the forms. Each defect is in its lowest held charge, and a group such as OH is whole unless a note says otherwise. A layer's band edges are calculated apart, in the same functional on a k-mesh, and lined up by the potential at its inner atoms. They are the bulk material's, and lack a thin layer's confinement, though a monolayer's are those of the lone sheet. A crystal's have r²SCAN's shift from spin–orbit coupling, which nothing else has, and a glass's lie in the tails of its bands. Against 10 measured activation energies of H₂'s reaction with dangling bonds and of the H's loss, with zero-point terms, HSE06 was 0.35 eV off on average (16% of their size). That missed our marks, but beat predicting no change between like cases. The others' mean misses were: HISS 0.36 eV (17%), r²SCAN 0.39 eV (18%). At the Si and Ge of a channel, its barriers counted from H₂ in the gas were on average 0.33 eV too low (21%), and its energies to free an H atom 0.48 eV too high (18%). Some of the measured barriers count from H₂ dissolved in the oxide, which could move that first error by 0.1 eV (6%) either way. Those are all in Si, SiGe, SiC or SiO₂, and no other material's, passivant's or step's energy was checked. r²SCAN's anharmonic X–H stretches were on average 2.6% from 12 measured ones, some of them on free surfaces. That failed our check, as it did no better between like cases than predicting no change. Against 10 measured levels of dangling bonds at Si and SiC under SiO₂, HSE06 was 0.58 eV off on average (28% of the gap). That failed our check, as it did no better between like cases than predicting no change. On Si its +1/0 levels were on average 0.31 eV too low (28%), and its 0/−1 levels 0.13 eV too high (12%). On SiC those of a C adatom over a second-layer C, which may not be the measured centre, were 2.01 eV too high (62%). Against 46 measured levels of main-group defects in bulk crystals, placed in the middle of such stacks' channels, HSE06 gave a value for 43, and was 0.13 eV off on average (7% of the gap). That missed our marks, but beat predicting no change between like cases. Against 24 measured levels of transition metals placed likewise, HSE06 was 0.18 eV off on average (13% of the gap). That passed our check. Against 9 measured levels in insulators, which are less surely assigned, HSE06 gave a value for 7, and was 0.54 eV off on average (8% of the insulator's calculated gap), mostly too low. That missed our marks, but beat predicting no change between like cases. Against 36 measured valence offsets at insulators, HSE06 was 0.73 eV off on average (36% of their size), mostly too low. That missed our marks, but beat predicting no change between like cases. HSE06's isotropic hyperfine couplings were a median of 22% from 9 measured ones. That missed our marks, but beat predicting no change between like cases."], "members": [{"member": "at a depth of 0.6 Å (O237, which was bonded to two In and one Hf)", "note": "In HSE06 these two charges are never the lowest together. In HSE06's charge +6 the passivant has left the vacancy's neighbours, and bonds only to O107, O173 and O191. The vacancy has itself moved or spread, so that charge's energies and levels include a rearrangement, which the bare defect's may lack. In HSE06's charge +4 the passivant has left the vacancy's neighbours, and bonds only to O191 and O173. That charge's energies and levels are those of the open vacancy with the passivant beside it. With the passivant: In HSE06 these atoms have left their sites in the clean stack, by up to 3.6 Å: in charge +6, O107; in charge +3 and +2, S251 and O107; in charge +1, S251. The energies and levels of such a charge include that rearrangement. With the passivant: In charge +6 the atoms ended in different forms in HSE06 and r²SCAN, so part of their difference is one of structure. ", "HISS": 1.47, "TASK": 0.43, "r²SCAN": 0.53}, {"member": "at a depth of 1.3 Å (O91, which was bonded to three In and one Hf)", "note": "In HSE06 these two charges are never the lowest together. In HSE06's charge +6, +5 and +4 the passivated vacancy has moved or spread, by the test that the bare one has. Such a charge's energies and levels include that rearrangement. Bare: In r²SCAN charge +2 lies 0.89 eV lower, by its relaxation alone, once the defect has moved to a site nearby, which isn't counted here. With the passivant: In HSE06 these atoms have left their sites in the clean stack, by up to 2.8 Å: in charge +6, S251, O57, O97, O102 and O112; in charge +5 and +4, S251, In18, In44, O57, O97 and O112; in charge +3, In1. The energies and levels of such a charge include that rearrangement. With the passivant: In charge +5 the atoms ended in different forms in HSE06 and r²SCAN, so part of their difference is one of structure. With the passivant: In HSE06's charge +6, +5 and +4 the stack has rebonded well beyond the defect, and an atom over 5 Å away has moved by over 1 Å. Its energy and levels include that rearrangement. With the passivant: In HSE06 the far atoms' potential fits the model of charge +6 and +5 poorly, so its correction is less sure.", "HISS": 1.72, "TASK": 0.39, "r²SCAN": 0.52}, {"member": "at a depth of 2.4 Å (O130, which was bonded to four In)", "note": "In HSE06 these two charges are never the lowest together. In HSE06's charge +5 the passivant has left the vacancy's neighbours, and bonds only to O112 and O87. That charge's energies and levels are those of the open vacancy with the passivant beside it. With the passivant: In r²SCAN charge +6 lies 2.74 eV lower, by its relaxation alone, once the defect has moved to a site nearby, which isn't counted here. With the passivant: In HSE06 these atoms have left their sites in the clean stack, by up to 2.7 Å: in charge +6 and +5, In29 and In44; in charge +4 and +3, S251, In29 and In44; in charge +2, S251, In44 and O112; in charge +1 and 0, S251 and O220. The energies and levels of such a charge include that rearrangement. With the passivant: In charge +6 the atoms ended in different forms in HSE06 and r²SCAN, so part of their difference is one of structure. With the passivant: In HSE06's charge +6, +5, +4 and +2 the stack has rebonded well beyond the defect, and an atom over 5 Å away has moved by over 1 Å. Its energy and levels include that rearrangement. ", "HSE06": 0.96, "TASK": 0.31, "r²SCAN": 0.37}, {"member": "at a depth of 6.5 Å (O86, which was bonded to four In)", "note": "In HSE06 these two charges are never the lowest together. In HSE06's charge +6 the passivant has left the vacancy's neighbours, and bonds only to O69, O85 and O66. The vacancy has itself moved or spread, so that charge's energies and levels include a rearrangement, which the bare defect's may lack. With the passivant: In HSE06 these atoms have left their sites in the clean stack, by up to 2.3 Å: in charge +6, O66; in charge +3, S251. The energies and levels of such a charge include that rearrangement. With the passivant: In HSE06's charge +6 the stack has rebonded well beyond the defect, and an atom over 5 Å away has moved by over 1 Å. Its energy and levels include that rearrangement. ", "HSE06": 0.82, "HISS": 1.26, "TASK": -0.15}]}, {"quantity": "the level +6/+5 with the passivant, in eV over the valence edge of amorphous In₂O₃", "methods_and_checks": ["Plane-wave PAW DFT, with waves that fade out about a cutoff of 510 eV and end at 561, the one k-point (¼, ¼, ¼) and 0.01 eV of Gaussian smearing. The meta-GGA r²SCAN and the screened hybrid HSE06 each relaxed all the atoms, at a fixed lattice. The learned potential PET-MAD proposed the forms. Each defect is in its lowest held charge, and a group such as OH is whole unless a note says otherwise. A layer's band edges are calculated apart, in the same functional on a k-mesh, and lined up by the potential at its inner atoms. They are the bulk material's, and lack a thin layer's confinement, though a monolayer's are those of the lone sheet. A crystal's have r²SCAN's shift from spin–orbit coupling, which nothing else has, and a glass's lie in the tails of its bands. Against 10 measured activation energies of H₂'s reaction with dangling bonds and of the H's loss, with zero-point terms, HSE06 was 0.35 eV off on average (16% of their size). That missed our marks, but beat predicting no change between like cases. The others' mean misses were: HISS 0.36 eV (17%), r²SCAN 0.39 eV (18%). At the Si and Ge of a channel, its barriers counted from H₂ in the gas were on average 0.33 eV too low (21%), and its energies to free an H atom 0.48 eV too high (18%). Some of the measured barriers count from H₂ dissolved in the oxide, which could move that first error by 0.1 eV (6%) either way. Those are all in Si, SiGe, SiC or SiO₂, and no other material's, passivant's or step's energy was checked. r²SCAN's anharmonic X–H stretches were on average 2.6% from 12 measured ones, some of them on free surfaces. That failed our check, as it did no better between like cases than predicting no change. Against 10 measured levels of dangling bonds at Si and SiC under SiO₂, HSE06 was 0.58 eV off on average (28% of the gap). That failed our check, as it did no better between like cases than predicting no change. On Si its +1/0 levels were on average 0.31 eV too low (28%), and its 0/−1 levels 0.13 eV too high (12%). On SiC those of a C adatom over a second-layer C, which may not be the measured centre, were 2.01 eV too high (62%). Against 46 measured levels of main-group defects in bulk crystals, placed in the middle of such stacks' channels, HSE06 gave a value for 43, and was 0.13 eV off on average (7% of the gap). That missed our marks, but beat predicting no change between like cases. Against 24 measured levels of transition metals placed likewise, HSE06 was 0.18 eV off on average (13% of the gap). That passed our check. Against 9 measured levels in insulators, which are less surely assigned, HSE06 gave a value for 7, and was 0.54 eV off on average (8% of the insulator's calculated gap), mostly too low. That missed our marks, but beat predicting no change between like cases. Against 36 measured valence offsets at insulators, HSE06 was 0.73 eV off on average (36% of their size), mostly too low. That missed our marks, but beat predicting no change between like cases. HSE06's isotropic hyperfine couplings were a median of 22% from 9 measured ones. That missed our marks, but beat predicting no change between like cases."], "members": [{"member": "at a depth of 1.3 Å (O91, which was bonded to three In and one Hf)", "note": "In HSE06 these two charges are never the lowest together. In HSE06's charge +6, +5 and +4 the passivated vacancy has moved or spread, by the test that the bare one has. Such a charge's energies and levels include that rearrangement. Bare: In r²SCAN charge +2 lies 0.89 eV lower, by its relaxation alone, once the defect has moved to a site nearby, which isn't counted here. With the passivant: In HSE06 these atoms have left their sites in the clean stack, by up to 2.8 Å: in charge +6, S251, O57, O97, O102 and O112; in charge +5 and +4, S251, In18, In44, O57, O97 and O112; in charge +3, In1. The energies and levels of such a charge include that rearrangement. With the passivant: In charge +5 the atoms ended in different forms in HSE06 and r²SCAN, so part of their difference is one of structure. With the passivant: In HSE06's charge +6, +5 and +4 the stack has rebonded well beyond the defect, and an atom over 5 Å away has moved by over 1 Å. Its energy and levels include that rearrangement. With the passivant: In HSE06 the far atoms' potential fits the model of charge +6 and +5 poorly, so its correction is less sure.", "HSE06": 3.03, "HISS": 3.85, "TASK": 1.71, "r²SCAN": 1.62}, {"member": "at a depth of 2.4 Å (O130, which was bonded to four In)", "note": "In HSE06 these two charges are never the lowest together. In HSE06's charge +5 the passivant has left the vacancy's neighbours, and bonds only to O112 and O87. That charge's energies and levels are those of the open vacancy with the passivant beside it. With the passivant: In r²SCAN charge +6 lies 2.74 eV lower, by its relaxation alone, once the defect has moved to a site nearby, which isn't counted here. With the passivant: In HSE06 these atoms have left their sites in the clean stack, by up to 2.7 Å: in charge +6 and +5, In29 and In44; in charge +4 and +3, S251, In29 and In44; in charge +2, S251, In44 and O112; in charge +1 and 0, S251 and O220. The energies and levels of such a charge include that rearrangement. With the passivant: In charge +6 the atoms ended in different forms in HSE06 and r²SCAN, so part of their difference is one of structure. With the passivant: In HSE06's charge +6, +5, +4 and +2 the stack has rebonded well beyond the defect, and an atom over 5 Å away has moved by over 1 Å. Its energy and levels include that rearrangement. "}]}, {"quantity": "the level +5/+4 with the passivant, in eV over the valence edge of amorphous In₂O₃", "methods_and_checks": ["Plane-wave PAW DFT, with waves that fade out about a cutoff of 510 eV and end at 561, the one k-point (¼, ¼, ¼) and 0.01 eV of Gaussian smearing. The meta-GGA r²SCAN and the screened hybrid HSE06 each relaxed all the atoms, at a fixed lattice. The learned potential PET-MAD proposed the forms. Each defect is in its lowest held charge, and a group such as OH is whole unless a note says otherwise. A layer's band edges are calculated apart, in the same functional on a k-mesh, and lined up by the potential at its inner atoms. They are the bulk material's, and lack a thin layer's confinement, though a monolayer's are those of the lone sheet. A crystal's have r²SCAN's shift from spin–orbit coupling, which nothing else has, and a glass's lie in the tails of its bands. Against 10 measured activation energies of H₂'s reaction with dangling bonds and of the H's loss, with zero-point terms, HSE06 was 0.35 eV off on average (16% of their size). That missed our marks, but beat predicting no change between like cases. The others' mean misses were: HISS 0.36 eV (17%), r²SCAN 0.39 eV (18%). At the Si and Ge of a channel, its barriers counted from H₂ in the gas were on average 0.33 eV too low (21%), and its energies to free an H atom 0.48 eV too high (18%). Some of the measured barriers count from H₂ dissolved in the oxide, which could move that first error by 0.1 eV (6%) either way. Those are all in Si, SiGe, SiC or SiO₂, and no other material's, passivant's or step's energy was checked. r²SCAN's anharmonic X–H stretches were on average 2.6% from 12 measured ones, some of them on free surfaces. That failed our check, as it did no better between like cases than predicting no change. Against 10 measured levels of dangling bonds at Si and SiC under SiO₂, HSE06 was 0.58 eV off on average (28% of the gap). That failed our check, as it did no better between like cases than predicting no change. On Si its +1/0 levels were on average 0.31 eV too low (28%), and its 0/−1 levels 0.13 eV too high (12%). On SiC those of a C adatom over a second-layer C, which may not be the measured centre, were 2.01 eV too high (62%). Against 46 measured levels of main-group defects in bulk crystals, placed in the middle of such stacks' channels, HSE06 gave a value for 43, and was 0.13 eV off on average (7% of the gap). That missed our marks, but beat predicting no change between like cases. Against 24 measured levels of transition metals placed likewise, HSE06 was 0.18 eV off on average (13% of the gap). That passed our check. Against 9 measured levels in insulators, which are less surely assigned, HSE06 gave a value for 7, and was 0.54 eV off on average (8% of the insulator's calculated gap), mostly too low. That missed our marks, but beat predicting no change between like cases. Against 36 measured valence offsets at insulators, HSE06 was 0.73 eV off on average (36% of their size), mostly too low. That missed our marks, but beat predicting no change between like cases. HSE06's isotropic hyperfine couplings were a median of 22% from 9 measured ones. That missed our marks, but beat predicting no change between like cases."], "members": [{"member": "at a depth of 1.3 Å (O91, which was bonded to three In and one Hf)", "note": "In HSE06 these two charges are never the lowest together. In HSE06's charge +6, +5 and +4 the passivated vacancy has moved or spread, by the test that the bare one has. Such a charge's energies and levels include that rearrangement. Bare: In r²SCAN charge +2 lies 0.89 eV lower, by its relaxation alone, once the defect has moved to a site nearby, which isn't counted here. With the passivant: In HSE06 these atoms have left their sites in the clean stack, by up to 2.8 Å: in charge +6, S251, O57, O97, O102 and O112; in charge +5 and +4, S251, In18, In44, O57, O97 and O112; in charge +3, In1. The energies and levels of such a charge include that rearrangement. With the passivant: In charge +5 the atoms ended in different forms in HSE06 and r²SCAN, so part of their difference is one of structure. With the passivant: In HSE06's charge +6, +5 and +4 the stack has rebonded well beyond the defect, and an atom over 5 Å away has moved by over 1 Å. Its energy and levels include that rearrangement. With the passivant: In HSE06 the far atoms' potential fits the model of charge +6 and +5 poorly, so its correction is less sure.", "HSE06": 0.68, "HISS": 1.17, "TASK": -0.01, "r²SCAN": 0.05}, {"member": "at a depth of 2.4 Å (O130, which was bonded to four In)", "note": "In HSE06 these two charges are never the lowest together. In HSE06's charge +5 the passivant has left the vacancy's neighbours, and bonds only to O112 and O87. That charge's energies and levels are those of the open vacancy with the passivant beside it. With the passivant: In r²SCAN charge +6 lies 2.74 eV lower, by its relaxation alone, once the defect has moved to a site nearby, which isn't counted here. With the passivant: In HSE06 these atoms have left their sites in the clean stack, by up to 2.7 Å: in charge +6 and +5, In29 and In44; in charge +4 and +3, S251, In29 and In44; in charge +2, S251, In44 and O112; in charge +1 and 0, S251 and O220. The energies and levels of such a charge include that rearrangement. With the passivant: In charge +6 the atoms ended in different forms in HSE06 and r²SCAN, so part of their difference is one of structure. With the passivant: In HSE06's charge +6, +5, +4 and +2 the stack has rebonded well beyond the defect, and an atom over 5 Å away has moved by over 1 Å. Its energy and levels include that rearrangement. "}]}, {"quantity": "the level +4/0 with the passivant, in eV over the valence edge of amorphous In₂O₃", "methods_and_checks": ["Plane-wave PAW DFT, with waves that fade out about a cutoff of 510 eV and end at 561, the one k-point (¼, ¼, ¼) and 0.01 eV of Gaussian smearing. The meta-GGA r²SCAN and the screened hybrid HSE06 each relaxed all the atoms, at a fixed lattice. The learned potential PET-MAD proposed the forms. Each defect is in its lowest held charge, and a group such as OH is whole unless a note says otherwise. A layer's band edges are calculated apart, in the same functional on a k-mesh, and lined up by the potential at its inner atoms. They are the bulk material's, and lack a thin layer's confinement, though a monolayer's are those of the lone sheet. A crystal's have r²SCAN's shift from spin–orbit coupling, which nothing else has, and a glass's lie in the tails of its bands. Against 10 measured activation energies of H₂'s reaction with dangling bonds and of the H's loss, with zero-point terms, HSE06 was 0.35 eV off on average (16% of their size). That missed our marks, but beat predicting no change between like cases. The others' mean misses were: HISS 0.36 eV (17%), r²SCAN 0.39 eV (18%). At the Si and Ge of a channel, its barriers counted from H₂ in the gas were on average 0.33 eV too low (21%), and its energies to free an H atom 0.48 eV too high (18%). Some of the measured barriers count from H₂ dissolved in the oxide, which could move that first error by 0.1 eV (6%) either way. Those are all in Si, SiGe, SiC or SiO₂, and no other material's, passivant's or step's energy was checked. r²SCAN's anharmonic X–H stretches were on average 2.6% from 12 measured ones, some of them on free surfaces. That failed our check, as it did no better between like cases than predicting no change. Against 10 measured levels of dangling bonds at Si and SiC under SiO₂, HSE06 was 0.58 eV off on average (28% of the gap). That failed our check, as it did no better between like cases than predicting no change. On Si its +1/0 levels were on average 0.31 eV too low (28%), and its 0/−1 levels 0.13 eV too high (12%). On SiC those of a C adatom over a second-layer C, which may not be the measured centre, were 2.01 eV too high (62%). Against 46 measured levels of main-group defects in bulk crystals, placed in the middle of such stacks' channels, HSE06 gave a value for 43, and was 0.13 eV off on average (7% of the gap). That missed our marks, but beat predicting no change between like cases. Against 24 measured levels of transition metals placed likewise, HSE06 was 0.18 eV off on average (13% of the gap). That passed our check. Against 9 measured levels in insulators, which are less surely assigned, HSE06 gave a value for 7, and was 0.54 eV off on average (8% of the insulator's calculated gap), mostly too low. That missed our marks, but beat predicting no change between like cases. Against 36 measured valence offsets at insulators, HSE06 was 0.73 eV off on average (36% of their size), mostly too low. That missed our marks, but beat predicting no change between like cases. HSE06's isotropic hyperfine couplings were a median of 22% from 9 measured ones. That missed our marks, but beat predicting no change between like cases."], "members": [{"member": "at a depth of 1.3 Å (O91, which was bonded to three In and one Hf)", "note": "In HSE06's charge +6, +5 and +4 the passivated vacancy has moved or spread, by the test that the bare one has. Such a charge's energies and levels include that rearrangement. Bare: In r²SCAN charge +2 lies 0.89 eV lower, by its relaxation alone, once the defect has moved to a site nearby, which isn't counted here. With the passivant: In HSE06 these atoms have left their sites in the clean stack, by up to 2.8 Å: in charge +6, S251, O57, O97, O102 and O112; in charge +5 and +4, S251, In18, In44, O57, O97 and O112; in charge +3, In1. The energies and levels of such a charge include that rearrangement. With the passivant: In charge +5 the atoms ended in different forms in HSE06 and r²SCAN, so part of their difference is one of structure. With the passivant: In HSE06's charge +6, +5 and +4 the stack has rebonded well beyond the defect, and an atom over 5 Å away has moved by over 1 Å. Its energy and levels include that rearrangement. With the passivant: In HSE06 the far atoms' potential fits the model of charge +6 and +5 poorly, so its correction is less sure.", "HSE06": 2.03, "TASK": 1.19}, {"member": "at a depth of 2.4 Å (O130, which was bonded to four In)", "note": "In HSE06's charge +5 the passivant has left the vacancy's neighbours, and bonds only to O112 and O87. That charge's energies and levels are those of the open vacancy with the passivant beside it. With the passivant: In r²SCAN charge +6 lies 2.74 eV lower, by its relaxation alone, once the defect has moved to a site nearby, which isn't counted here. With the passivant: In HSE06 these atoms have left their sites in the clean stack, by up to 2.7 Å: in charge +6 and +5, In29 and In44; in charge +4 and +3, S251, In29 and In44; in charge +2, S251, In44 and O112; in charge +1 and 0, S251 and O220. The energies and levels of such a charge include that rearrangement. With the passivant: In charge +6 the atoms ended in different forms in HSE06 and r²SCAN, so part of their difference is one of structure. With the passivant: In HSE06's charge +6, +5, +4 and +2 the stack has rebonded well beyond the defect, and an atom over 5 Å away has moved by over 1 Å. Its energy and levels include that rearrangement. "}]}]}